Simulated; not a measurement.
{"formula": "TlPdF6", "space_group": "P-1", "property": "magnetic ordering temperature, exchange couplings and magnons", "method": {"name": "r²SCAN fit to collinear orders' energies, with a classical Monte Carlo", "program": "The DFT code and UppASD 6.0.2", "known_error": "On insulators in our tests, it came within a quarter of the measured ordering temperature for 8 of 17, and was mostly too high."}, "notes": ["The couplings are from the energies of collinear orders, with the relaxed crystal held. 38 runs were made, in cells of up to 32 atoms. The k-meshes have 40 to 96 points.", "The magnons are from linear spin-wave theory without anisotropy.", "The Curie–Weiss temperature is much rougher than an ordering temperature, and can have the wrong sign where couplings compete.", "A coupling's neighbours are the number of such pairs that an atom of its first site has, on average.", "With the same couplings, quantum spins S would have mean-field and Curie–Weiss temperatures (S + 1)/S times as large as these classical ones.", "The values leave out spin–orbit coupling.", "The remaining notes are on the crystal's structure and ground state.", "r²SCAN can choose the wrong magnetic order, or give one to a crystal that really has none."], "caution": "The crystal's structure or ground state is in some doubt; see the notes after the results.", "values": {"neel_temperature_K": 12, "mean_field_temperature_K": 16, "curie_weiss_temperature_K": -12, "model_keeps_the_order": true, "magnon_bandwidth_meV": 9.4, "fastest_magnon_speed_km_per_s": 5.7, "slowest_magnon_speed_km_per_s": 2.2, "mean_spins_with_what_they_induce_μB": {"Pd": 1.0}, "chief_couplings": [{"pair": "Pd–Pd", "distance_Å": 5.05, "neighbours": 2, "spins": "opposed", "J_meV": -0.19}, {"pair": "Pd–Pd", "distance_Å": 5.14, "neighbours": 2, "spins": "parallel", "J_meV": -0.02}, {"pair": "Pd–Pd", "distance_Å": 5.27, "neighbours": 2, "spins": "opposed", "J_meV": -0.31}, {"pair": "Pd–Pd", "distance_Å": 5.67, "neighbours": 2, "spins": "opposed", "J_meV": -0.82}, {"pair": "Pd–Pd", "distance_Å": 5.7, "neighbours": 2, "spins": "parallel", "J_meV": -0.05}, {"pair": "Pd–Pd", "distance_Å": 5.91, "neighbours": 2, "spins": "opposed", "J_meV": -0.45}, {"pair": "Pd–Pd", "distance_Å": 7.65, "neighbours": 2, "spins": "parallel", "J_meV": 0.03}, {"pair": "Pd–Pd", "distance_Å": 7.7, "neighbours": 2, "spins": "parallel", "J_meV": 0.03}, {"pair": "Pd–Pd", "distance_Å": 7.84, "neighbours": 2, "spins": "parallel", "J_meV": 0.28}, {"pair": "Pd–Pd", "distance_Å": 8.95, "neighbours": 2, "spins": "parallel", "J_meV": -0.03}, {"pair": "Pd–Pd", "distance_Å": 9.1, "neighbours": 2, "spins": "parallel", "J_meV": -0.02}]}, "structure": {"cell": {"a": 5.047, "b": 5.141, "c": 5.675, "alpha": 66, "beta": 63.91, "gamma": 62.34}, "sites": [["Tl", "1a", 0, 0, 0], ["Pd", "1h", 0.5, 0.5, 0.5], ["F", "2i", 0.1089, 0.4238, 0.7401], ["F", "2i", 0.2551, 0.9082, 0.2489], ["F", "2i", 0.4367, 0.731, 0.7336]], "relaxed_in": "r²SCAN", "starting_structure": "a calculated one from the Alexandria database"}, "ground_state": {"method": "r²SCAN", "program": "dft", "energy_above_hull_meV_per_atom": 44, "magnetic_order": "antiferromagnetic"}, "notes_on_the_results": {"notes": ["They are fitted to E = −Σ J e·e over pairs of unit vectors, so a positive J favours parallel spins. There are 16 couplings, out to 9.3 Å, which take in those of longer bonds. Of the couplings, 5 are too small to tell from none, and taken as none. The fit misses the energies by 0.02 meV per spin, where those energies span 3.6 meV per spin.", "All of one atom's couplings add up to: Pd +4.01 meV. In such a sum each counts as positive where it favours this order. In the model, parallel spins lie 3.6 meV per spin above this order, with the structure held.", "In the model this order is stable against every small turn, so no spiral, canting or other order lies lower.", "The remaining notes are on the crystal's structure and ground state.", "Without a U, the gap in r²SCAN of a compound with moments on an open d shell can be several times too narrow."]}, "run_times": {"this_property": ["r²SCAN single point, 38 runs (spin-polarised): from 7 s (32 atoms, 48 k-points) to 45 s (32 atoms, 50 k-points) on 16 vCPUs, summing to 14 min.", "UppASD, classical Heisenberg Monte Carlo temperature scan with the model's ground state and spin waves (2 spins and 22 couplings per cell, supercells of some thousands of spins): 29 s on 16 vCPUs (Intel Xeon).", "Together these used 3.9 vCPU-hours."]}}